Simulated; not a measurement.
{"formula": "CrGeS3", "space_group": "R-3", "property": "refractive index and optical absorption", "method": {"name": "r²SCAN+rVV10 by independent particles, moved to HSE06's gap, without excitons, local fields, phonons or spin–orbit coupling", "program": "dft", "known_error": "We have no test on magnets, and in our tests on 54 other crystals with direct gaps over 1.2 eV, it missed the refractive index measured below the gap by 3% on average."}, "notes": ["In a magnet one shift for all transitions is crude, and those within an ion's own shell, which colour many such crystals, are missing. Local fields would lower the index and the absorption most for light polarised perpendicular to its layers. In our tests on four layered semiconductors, that index less the one within the layers was 0.2 to 0.6 too high, so a large birefringence may be half the real one, and a small one many times too small or of the wrong sign.", "HSE06 can open a false gap in a magnetic chalcogenide, pnictide or intermetallic compound of V, Cr, Fe, Co or Ni that is really a metal, or make a real gap far too wide: in one of our tests three times the measured one.", "The onsets share the error of HSE06's gap. In our tests on 44 magnetic insulators of 3d metals, HSE06 missed the measured gap, mostly an edge of absorption, by 0.7 eV on average, and was usually too wide.", "Coordinates of k are in the reciprocal axes of the conventional cell.", "The remaining notes are on the crystal's structure and ground state.", "Without a U, the gap in r²SCAN+rVV10 of a compound with moments on an open d shell can be several times too narrow.", "r²SCAN+rVV10 can choose the wrong magnetic order, or give one to a crystal that really has none."], "structure": {"cell": {"a": 5.987, "c": 18.722}, "sites": [["Cr", "6c", 0, 0, 0.1661], ["Ge", "6c", 0, 0, 0.4384], ["S", "18f", 0.0021, 0.3677, 0.4175]], "relaxed_in": "r²SCAN+rVV10", "starting_structure": "a calculated one from the Alexandria database"}, "values": {"refractive_index_at_long_wavelengths": 2.81, "electronic_permittivity": 7.92, "refractive_index_at_589_nm": 3.12, "refractive_index_at_589_nm_by_polarisation": {"across c": 3.27, "along c": 2.8}, "birefringence_at_long_wavelengths": 0.361, "birefringence_at_589_nm": 0.474, "abbe_number": null, "onset_of_direct_absorption_at_1_per_μm_eV": 2.51, "onset_above_band_gap_eV": 0.02, "onset_of_direct_absorption_at_10_per_μm_eV": 2.71, "direct_absorption_at_589_nm_per_μm": 0, "efficiency_of_an_ideal_solar_cell_0.5_μm_thick_by_direct_absorption_percent": 12.1}, "ground_state": {"method": "r²SCAN+rVV10", "program": "dft", "energy_above_hull_meV_per_atom": 30, "magnetic_order": "antiferromagnetic"}, "notes_on_the_results": {"notes": ["Every transition is moved up by 0.73 eV, which makes the least direct gap 2.51 eV, as in HSE06. That is also its band gap, to within 0.02 eV.", "The transition across r²SCAN+rVV10's least direct gap, at a point near k = (0.2, 0.2, 1.3), is weak: its Kane energy 2|p|²/m is 0.19 eV, as a mean over polarisations (0.15 across c and 0.26 along c). The first transition at that point whose mean Kane energy is 1 eV or more lies 1.75 eV higher.", "Up to 10 eV, the mean ε₂, smoothed, has 5 peaks, of which the lowest in energy and the most prominent are 7.0 at 3.4 eV, 11 at 4.3 eV, 9.2 at 6.0 eV and 8.3 at 7.8 eV.", "The mean index rises by 0.5509 from 656 to 486 nm, for an Abbe number of 3.9, which doesn't count, since the crystal absorbs at or near those wavelengths.", "Sunlight (AM1.5G) offers 6.3 mA/cm² above the band gap of 2.49 eV, of which a film 500 nm thick on a mirror, with no reflection at its front, absorbs 6.0. With only the radiative loss of a perfect absorber with that gap, a film's efficiency would be 12.1%."]}, "run_times": {"this_property": ["HSE06 single point with band energies (10 atoms, 50 k-points, bands at 6 k-points, spin-polarised): 70 s on 16 vCPUs (AMD EPYC).", "r²SCAN+rVV10 single point with independent-particle optics, 2 runs (10 atoms, 200 k-points, spin-polarised): 31 s (1 k-point for the optics, 27 empty bands) and 2.3 min (49 empty bands) on 16 vCPUs (AMD EPYC).", "Together these used 64 vCPU-minutes."]}}